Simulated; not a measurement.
{"formula": "Ba3YRh2O9", "space_group": "P-3m1", "property": "plasma frequency and Fermi velocity", "method": {"name": "r²SCAN", "program": "The DFT code and BoltzTraP2 26.3.1", "known_error": "In our tests on 28 metals, its plasma frequencies missed the measured ones by 13% in the median and were mostly too high, most of all in the magnets Fe and FeSn, at 1.7 and 2.6 times the measured."}, "notes": ["BoltzTraP2 interpolated the bands from 2206 irreducible k-points. The sums over the Fermi surface are at 300 K, without spin–orbit coupling. The plasma frequency is Drude's, unscreened. All electrons are taken to have one mean free path λ, which isn't calculated. Correlations that make electrons heavier are left out.", "These are the figures of the magnetic order that is given, and can change much with that order.", "The remaining notes are on the crystal's structure and ground state.", "Without a U, r²SCAN can turn an insulating oxide or halide with moments into a metal.", "r²SCAN can give a metal moments that are too large, or that the real one lacks, and can choose the wrong order."], "caution": "The crystal's structure or ground state is in some doubt; see the notes after the results.", "structure": {"cell": {"a": 5.805, "c": 7.141}, "sites": [["Ba", "1a", 0, 0, 0], ["Ba", "2d", "1/3", "2/3", 0.3243], ["Y", "1b", 0, 0, 0.5], ["Rh", "2d", "1/3", "2/3", 0.8411], ["O", "3e", 0.5, 0, 0], ["O", "6i", 0.1769, 0.8231, 0.6813]], "relaxed_in": "r²SCAN", "starting_structure": "a calculated one from the Alexandria database"}, "values": {"plasma_frequency_eV": 1.26, "rms_fermi_velocity_1e5_m_per_s": 1.63, "resistivity_times_mean_free_path_1e-16_ohm_m2": 53.7, "lowest_plasma_frequency_eV": 1.09, "highest_plasma_frequency_eV": 1.34, "resistivity_times_mean_free_path_along_best_axis_1e-16_ohm_m2": 50.7, "resistivity_times_mean_free_path_along_worst_axis_1e-16_ohm_m2": 60.7, "spin_polarisation_of_current_percent": -100}, "ground_state": {"method": "r²SCAN", "program": "dft", "energy_above_hull_meV_per_atom": 11, "magnetic_order": "ferromagnetic"}, "notes_on_the_results": {"notes": ["The plasma frequency is 1.34 eV in the ab plane and 1.09 along c, with a root mean square of 1.26.", "The resistivity times λ is 50.7 × 10⁻¹⁶ Ω m² in the ab plane and 60.7 along c, with a harmonic mean of 53.7.", "The mean plasma frequency is 0.00 eV for the majority spin and 1.26 eV for the minority spin, which add in squares. In these sums the two spins have 0.00 and 0.32 states per eV and atom. With one relaxation time, the current's spin polarisation is 100%, in favour of the minority spin.", "The remaining notes are on the crystal's structure and ground state.", "The Rh ions lie on a symmetry axis and, by a rough count from the net moment, may have their d level partly filled. Uniform strains that split it led to no clearly lower state, but no run started from a Jahn–Teller distortion that alternates from ion to ion. So r²SCAN could have missed a gap that needs such a distortion, or an order of the orbitals or charges.", "The ground state leaves out spin–orbit coupling, which is strong on Rh, and can change or remove the moments, and with them the order and any gap."]}, "run_times": {"this_property": ["r²SCAN single point with band energies, 13 runs (15 atoms, 576 k-points, spin-polarised): from 22 s (bands at 101 k-points) to 42 s (bands at 551 k-points) on 16 vCPUs (AMD EPYC), summing to 7.1 min.", "BoltzTraP2, band interpolation and Boltzmann transport, 5 runs (15 atoms, 8 bands): from 3 s (55 irreducible k-points) to 28 s (2,206 irreducible k-points) on 4 vCPUs (Intel Xeon), summing to 43 s.", "Together these used 1.9 vCPU-hours."]}}